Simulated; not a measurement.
{"formula": "Cs2Ge2Se5", "space_group": "C2/c", "property": "electric field gradients and quadrupole couplings", "method": {"name": "r²SCAN+rVV10", "program": "dft", "known_error": "In our tests on 74 crystals, 83 quadrupole couplings of various elements lay typically 10% from the measured ones, and within 25% four times in five, though small ones can be far off."}, "notes": ["The gradients are for atoms at rest. Vzz is the tensor's principal value of largest size. A coupling is the size of eQVzz/h, for the isotope's tabulated quadrupole moment Q (Stone, IAEA, INDC(NDS)-0833, 2021). A site's number counts its element's sites in the structure's order.", "The remaining notes are on the crystal's structure and ground state.", "The gap in r²SCAN+rVV10 is typically 20 to 30% too narrow, by our tests."], "caution": "Some of these results are doubtful; see the notes after them.", "structure": {"cell": {"a": 16.296, "b": 16.477, "c": 9.784, "beta": 107.92}, "sites": [["Cs", "8f", 0.1342, 0.0703, 0.1366], ["Cs", "8f", 0.1528, 0.364, 0.3851], ["Ge", "8f", 0.0658, 0.2034, 0.6218], ["Ge", "8f", 0.108, 0.3701, 0.9046], ["Se", "4e", 0, 0.5451, 0.25], ["Se", "4e", 0, 0.8861, 0.25], ["Se", "8f", 0.0444, 0.2828, 0.0384], ["Se", "8f", 0.1157, 0.1282, 0.4705], ["Se", "8f", 0.177, 0.284, 0.7746], ["Se", "8f", 0.2105, 0.4442, 0.0642]], "relaxed_in": "r²SCAN+rVV10", "starting_structure": "a calculated one from the Open Quantum Materials Database"}, "values": {"sites": {"Cs1": {"Vzz_1e21_V_per_m2": -5.63, "asymmetry": 0.39, "Vzz_axis": "at 31° to its shortest bond (to Se)", "isotope": "133Cs", "quadrupole_coupling_size_MHz": 0.467, "highest_NQR_line_MHz": 0.098}, "Cs2": {"Vzz_1e21_V_per_m2": 3.69, "asymmetry": 0.84, "Vzz_axis": "towards a neighbouring Se", "isotope": "133Cs", "quadrupole_coupling_size_MHz": 0.306, "highest_NQR_line_MHz": 0.061}, "Ge1": {"Vzz_1e21_V_per_m2": -6.14, "asymmetry": 0.28, "isotope": "73Ge", "quadrupole_coupling_size_MHz": 29.1, "highest_NQR_line_MHz": 4.82}, "Ge2": {"Vzz_1e21_V_per_m2": -6.98, "asymmetry": 0.14, "isotope": "73Ge", "quadrupole_coupling_size_MHz": 33.1, "highest_NQR_line_MHz": 5.5}, "Se1": {"Vzz_1e21_V_per_m2": -40.8, "asymmetry": 0.44}, "Se2": {"Vzz_1e21_V_per_m2": -38.9, "asymmetry": 0.34}, "Se3": {"Vzz_1e21_V_per_m2": -36.8, "asymmetry": 0.45}, "Se4": {"Vzz_1e21_V_per_m2": 39.6, "asymmetry": 0.09}, "Se5": {"Vzz_1e21_V_per_m2": -40.1, "asymmetry": 0.41}, "Se6": {"Vzz_1e21_V_per_m2": 42.7, "asymmetry": 0.06}}}, "ground_state": {"method": "r²SCAN+rVV10", "program": "dft", "energy_above_hull_meV_per_atom": 0, "magnetic_order": "none"}, "notes_on_the_results": {"notes": ["Where the asymmetry is near 1, Vzz's sign and axis say little."]}, "run_times": {"this_property": ["r²SCAN+rVV10 single point with electric field gradients (36 atoms, 36 k-points): 1.8 min on 16 vCPUs (Intel Xeon)."]}}